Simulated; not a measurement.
{"formula": "BaU2O7", "space_group": "I4_1/amd", "property": "Seebeck coefficient against doping and temperature", "of": {"carriers": "electrons"}, "method": {"name": "Boltzmann equation at a constant relaxation time, on r²SCAN's bands with spin–orbit coupling", "program": "The DFT code and BoltzTraP2 26.3.1", "known_error": "In our only tests with gaps over 1 eV in r²SCAN, on three oxides and TiCoSb, whose gaps reach 2.2 eV, it fell short of all 14 measured coefficients, typically by a third."}, "notes": ["BoltzTraP2 interpolated the bands from 46 k-points that symmetry leaves distinct, and misses further points near the edges by about 1 meV.", "Each mass is that of one parabolic band with as many electrons and the same conductivity or Seebeck coefficient.", "The values without an axis are for grains of all orientations side by side.", "While one sign of carrier conducts, the coefficient depends on how the relaxation time changes with energy, and not on its length. The second set of values has scattering in proportion to the density of states, which in doped crystals missed measurements by more, nearly always falling short, and sometimes had the wrong sign.", "Doping only moves the Fermi level in the static crystal's bands, which is crude at 10²¹ per cm³. Phonon drag and polarons are left out, and whether the crystal can be so doped or so heated isn't calculated.", "The remaining notes are on the crystal's structure and ground state.", "Where empty 5f levels set the gap, that in r²SCAN can be far narrower than a hybrid functional's, and we haven't tested it against measurement.", "With spin–orbit coupling a gap in r²SCAN is usually too narrow, so it needn't be nearer the real one than the gap without."], "caution": "Some of these results are doubtful; see the notes after them.", "values": {"net_doping_per_cm3": [1e+18, 1e+19, 1e+20, 1e+21], "seebeck_coefficient_microvolt_per_K": {"300 K": [-758, -560, -364, -181], "600 K": [-819, -621, -423, -224], "900 K": [-840, -642, -443, -243]}, "seebeck_coefficient_with_scattering_by_density_of_states_microvolt_per_K": {"300 K": [-672, -474, -280, -114], "600 K": [-776, -578, -380, -188], "900 K": [-814, -616, -418, -220]}, "seebeck_coefficient_by_axis_microvolt_per_K": {"a": {"300 K": [-766, -568, -372, -188], "600 K": [-823, -625, -427, -227], "900 K": [-842, -644, -445, -244]}, "c": {"300 K": [-699, -501, -303, -111], "600 K": [-770, -572, -373, -176], "900 K": [-810, -612, -414, -216]}}, "conductivity_over_relaxation_time_1e18_per_ohm_m_s": {"300 K": [0.0028, 0.028, 0.27, 2.4], "600 K": [0.0017, 0.017, 0.17, 1.6], "900 K": [0.0012, 0.012, 0.12, 1.1]}, "conductivity_over_relaxation_time_by_axis_1e18_per_ohm_m_s": {"a": {"300 K": [0.0037, 0.036, 0.36, 3.2], "600 K": [0.0024, 0.024, 0.24, 2.3], "900 K": [0.0017, 0.017, 0.17, 1.6]}, "c": {"300 K": [0.001, 0.01, 0.096, 0.68], "600 K": [0.0004, 0.004, 0.039, 0.33], "900 K": [0.00023, 0.0023, 0.023, 0.2]}}, "undoped_seebeck_coefficient_microvolt_per_K": {"900 K": 214}, "undoped_seebeck_coefficient_with_scattering_by_density_of_states_microvolt_per_K": {"900 K": 330}, "undoped_seebeck_coefficient_by_axis_microvolt_per_K": {"a": {"900 K": 208}, "c": {"900 K": 291}}, "undoped_conductivity_over_relaxation_time_1e18_per_ohm_m_s": {"900 K": 3.8e-05}, "undoped_conductivity_over_relaxation_time_by_axis_1e18_per_ohm_m_s": {"a": {"900 K": 5.3e-05}, "c": {"900 K": 7.5e-06}}, "undoped_carriers_of_each_sign_per_cm3": {"900 K": 1.3e+16}, "fermi_level_above_the_conduction_band_bottom_eV": {"300 K": [-0.17, -0.11, -0.04, 0.02], "600 K": [-0.4, -0.28, -0.16, -0.03], "900 K": [-0.64, -0.46, -0.28, -0.1]}, "conductivity_mass_in_electron_masses": {"300 K": [10, 10, 10, 12], "600 K": [16, 16, 16, 17], "900 K": [23, 23, 23, 25]}, "seebeck_mass_in_electron_masses": {"300 K": [7.8, 7.8, 7.8, 8.1], "600 K": [6.2, 6.2, 6.2, 5.9], "900 K": [4.9, 4.9, 4.9, 4.6]}, "highest_power_factor_over_relaxation_time_1e10_W_per_m_K2_s": {"300 K": 7.8, "600 K": 8.1, "900 K": 6.8}, "doping_at_that_power_factor_per_cm3": {"300 K": 1e+21, "600 K": 1e+21, "900 K": 1e+21}, "seebeck_coefficient_at_that_power_factor_microvolt_per_K": {"300 K": -181, "600 K": -224, "900 K": -243}, "gap_of_these_bands_eV": 1.97}, "structure": {"origin_choice": 2, "cell": {"a": 7.16, "c": 11.995}, "sites": [["Ba", "4a", 0, 0.75, 0.125], ["U", "8d", 0, 0, 0.5], ["O", "4b", 0, 0.25, 0.375], ["O", "8e", 0, 0.25, 0.1539], ["O", "16f", 0.2383, 0, 0]], "relaxed_in": "r²SCAN", "starting_structure": "a calculated one from the Materials Project"}, "ground_state": {"method": "r²SCAN", "program": "dft", "energy_above_hull_meV_per_atom": 0, "magnetic_order": "none"}, "notes_on_the_results": {"notes": ["The electrons are so heavy that they may hop rather than move in bands, which the calculation assumes.", "The bands have a gap of 1.97 eV, against a gap of 2.37 eV without spin–orbit coupling. r²SCAN puts empty f bands too low and filled ones too high, so these results would be unreliable if the narrow f bands of U lay near a band edge, which this calculation doesn't tell.", "Within 0.3 eV of their bottom, the conduction bands have minima at Γ (one valley), at Γ (one valley, 0.06 eV higher), at Γ (one valley, 0.19 eV higher), at Γ (one valley, 0.22 eV higher) and further off at other points. Valleys with a barrier of under 15 meV between them count as one.", "The electrons are so heavy that their band is probably the f band of U, so these values are unreliable.", "The undoped values hang on the gap, and the coefficient above all on the assumption that electrons and holes have the same relaxation time. At 900 K they hold only for a perfect crystal, since a real one's defects can outnumber so few carriers. At 900 K the coefficient can be tens of μV/K off, since the sums count no state over 18 kT from the Fermi level. At 300 and 600 K the gap is too wide for the sums to give them.", "The highest power factor is sought among the dopings of 10¹⁷ to 10²¹ per cm³ that give the coefficient the carriers' own sign, and leave the Fermi level within 0.5 eV of the gap. At 300, 600 and 900 K it is still rising at one of those limits."]}, "run_times": {"this_property": ["r²SCAN+SOC single point with band energies, 2 runs (20 atoms, 32 k-points): 18 s (bands at 21 k-points) and 32 s (bands at 53 k-points) on 16 vCPUs (AMD EPYC).", "BoltzTraP2, band interpolation and Boltzmann transport (20 atoms, 19 bands, 46 irreducible k-points): 6 s on 4 vCPUs (AMD EPYC).", "BoltzTraP2, band interpolation and search for valleys (20 atoms, 19 bands, 46 irreducible k-points): 2 s on 4 vCPUs (AMD EPYC).", "Together these used 14 vCPU-minutes."]}}